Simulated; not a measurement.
{"formula": "Na14Al4O13", "space_group": "P2_1/c", "property": "relaxed structure and formation energy", "method": {"name": "r²SCAN", "program": "dft", "known_error": "On oxides and halides in our tests, it missed measured formation enthalpies by 0.07 eV per atom and volumes by 1% on average. Its competing phases and elements may have used any of our builds. Put on one zero, their energies agreed within 0.13 meV per atom in nine of ten, but about one magnetic run in fifty ended in another state."}, "notes": ["A learned potential took the relaxation's first steps, and DFT finished it. No distortion of lower symmetry was looked for, except any that an order of spins or orbitals brings, so the crystal may be unstable against one.", "The hull is built from a list of measured and predicted phases of these elements, in the same method. Most of those were relaxed by a learned potential and then loosely by DFT, which in a few left the potential's cell as it was.", "A label such as Na1 counts that element's sites, in the structure's order.", "The formation energy is relative to bcc Na, fcc Al and O₂ molecules.", "Our list of phases has no other structure of this formula, so none was compared.", "The gap in r²SCAN is typically 20 to 30% too narrow, by our tests."], "values": {"formation_energy_eV_per_atom": -2.16, "energy_above_hull_meV_per_atom": 0, "cohesive_energy_eV_per_atom": 4.3, "band_gap_eV": 3.19, "gap_is_direct": false, "least_direct_gap_eV": 3.25, "density_g_per_cm3": 2.56, "volume_Å3_per_atom": 13.32, "magnetic_order": "none", "dimensions_of_bonding": 3, "is_polar": false, "nearest_neighbours_Å": {"Al–O": 1.74, "Na–O": 2.21}, "neighbours": {"Na1": "5 O (4 at 2.29 to 2.54 and 1 at 3.11 Å), 3 Na (1 at 2.89, 1 at 2.90 and 1 at 3.03 Å) and 2 Al at 2.93 and 3.05 Å [1 more O at 3.38 Å]", "Na2": "4 O at 2.21 to 2.40 Å [NaO₄, with angles of 75 to 133°]", "Na3, Na4 and Na5": "5 O at 2.26 to 2.74 Å", "Na6": "4 O at 2.35 to 2.53 Å [NaO₄, with angles of 71 to 132°]", "Na7": "4 O (3 at 2.26 to 2.45 and 1 at 2.77 Å) [NaO₄, with angles of 69 to 137°; 2 more O at 3.15 to 3.19 Å]", "Al1 and Al2": "4 O at 1.74 to 1.80 Å [AlO₄ tetrahedron, angles 106 to 115°]", "O1": "2 Al at 1.78 Å (180° apart) and 4 Na (2 at 2.40 and 2 at 2.53 Å)", "O2": "2 Al at 1.77 and 1.80 Å (165° apart) and 4 Na (3 at 2.35 to 2.42 and 1 at 2.77 Å)", "O3, O5, O6 and O7": "1 Al at 1.74 to 1.76 Å and 5 Na at 2.21 to 2.64 Å", "O4": "1 Al at 1.76 Å and 6 Na (4 at 2.26 to 2.40, 1 at 2.74 and 1 at 3.11 Å)"}, "shortest_distances_of_other_pairs_Å": {"Na–Al": 2.84, "Al–Al": 3.54}, "lowest_mixture_of_other_formulas": [{"formula": "Na8Al2O7", "space_group": "P2_1/c", "share_of_atoms": 0.768, "formation_energy_eV_per_atom": -2.096, "structure_is_by_analogy": true}, {"formula": "Na7Al3O8", "space_group": "P-1", "share_of_atoms": 0.232, "formation_energy_eV_per_atom": -2.373, "structure_is_from": "the Materials Project"}], "energy_above_that_mixture_meV_per_atom": 0}, "measured": ["Measured at an unlisted temperature: a = 5.974 Å, b = 27.040 Å, c = 5.969 Å and β = 119.72° (Griesfeller et al., Zeitschrift für anorganische und allgemeine Chemie 507, 155, 1983; COD 1534704). The relaxed volume is 1.4% smaller. In the measured cell, the relaxed fractional coordinates put every atom within 0.03 Å of its measured place.", "Measured: volume 13.51 Å³/atom (diffraction)."], "structure": {"cell": {"a": 5.926, "b": 27.034, "c": 5.93, "beta": 119.61}, "sites": [["Na", "4e", 0.2154, 0.2243, 0.4406], ["Na", "4e", 0.209, 0.7182, 0.9495], ["Na", "4e", 0.2185, 0.1123, 0.464], ["Na", "4e", 0.2328, 0.0003, 0.4646], ["Na", "4e", 0.2501, 0.6111, 0.9639], ["Na", "4e", 0.3492, 0.0539, 0.9983], ["Na", "4e", 0.3677, 0.6604, 0.5057], ["Al", "4e", 0.1561, 0.1652, 0.0009], ["Al", "4e", 0.1649, 0.555, 0.4995], ["O", "2a", 0, 0, 0], ["O", "4e", 0.0284, 0.1049, 1.0002], ["O", "4e", 0.0625, 0.7103, 0.5069], ["O", "4e", 0.1809, 0.1702, 0.7183], ["O", "4e", 0.1822, 0.5568, 0.2145], ["O", "4e", 0.4556, 0.1707, 0.2885], ["O", "4e", 0.4648, 0.557, 0.7846]], "relaxed_in": "r²SCAN", "before_relaxation": {"source": "a measured one from the Crystallography Open Database", "space_group": "P2_1/c", "cell": {"a": 5.974, "b": 27.04, "c": 5.969, "beta": 119.72}, "sites": [["Na", "4e", 0.211, 0.2247, 0.4382], ["Na", "4e", 0.2139, 0.7185, 0.9528], ["Na", "4e", 0.2194, 0.1126, 0.4652], ["Na", "4e", 0.2345, 0.0003, 0.4682], ["Na", "4e", 0.2504, 0.6111, 0.9685], ["Na", "4e", 0.3504, 0.0537, 0.9979], ["Na", "4e", 0.3674, 0.6598, 0.5068], ["Al", "4e", 0.1542, 0.1652, 0.0007], ["Al", "4e", 0.1634, 0.5548, 0.4992], ["O", "2a", 0, 0, 0], ["O", "4e", 0.028, 0.1048, 0.9983], ["O", "4e", 0.0643, 0.7098, 0.5079], ["O", "4e", 0.1794, 0.1701, 0.7202], ["O", "4e", 0.1841, 0.5572, 0.2177], ["O", "4e", 0.454, 0.1708, 0.2861], ["O", "4e", 0.4607, 0.5572, 0.782]]}}, "notes_on_the_results": {"notes": ["Through its 4 to 5 O, each Na shares a face with 0 to 1 Na, edges with 0 to 4 Na and 1 to 2 Al, and corners with 10 to 16 Na (Na–O–Na 81 to 180°) and 1 to 2 Al. Through its 4 O, Al1 shares edges with 7 Na, and corners with 6 Na and 1 Al (Al–O–Al 165°). Through its 4 O, Al2 shares edges with 6 Na, and corners with 6 Na and 2 Al (Al–O–Al 165 to 180°).", "The relaxed crystal is itself among the listed phases, one from the Materials Project, and the Materials Project or the COD lists a sample in its space group.", "No moments survive from a start with parallel spins.", "The band gap is indirect, from a point near k = (0.23, 0, 0.37) to Γ. The least direct gap lies at Γ. Here k is in the reciprocal axes of the conventional cell."]}, "run_times": {"relaxation_and_ground_state": ["The learned potential PET-MAD, first guess at the structure, which DFT may not use (62 atoms): 25 s on 4 vCPUs (AMD EPYC).", "r²SCAN single point, 2 runs (62 atoms): 22 s (16 k-points, spin-polarised) and 29 s (48 k-points) on 16 vCPUs (AMD EPYC).", "r²SCAN relaxation (62 atoms, 16 k-points, 5 steps): 39 s on 16 vCPUs (AMD EPYC).", "r²SCAN single point with band energies, 2 runs (62 atoms, 16 k-points): 25 s (bands at 31 k-points) and 38 s (bands at 53 k-points) on 16 vCPUs (AMD EPYC).", "Together these used 42 vCPU-minutes."]}}